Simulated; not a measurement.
{"material": "amorphous As₁₉Te₅₉Se₂₂", "family": "selector and phase-change alloys", "design": {"base": "Te", "second": "Se", "second_percent": 22, "third": "As", "third_percent": 19, "fourth": null, "fourth_percent": 0}, "nominal_atomic_percent": {"As": 19.0, "Se": 22.0, "Te": 59.0}, "method": "One cell of this glass. A learned potential (a NEP) made a melt of about 100 atoms at 1400 K. The DFT code then cooled it on r²SCAN+rVV10's own forces, from 1200 to 300 K at 14 K/ps under 0.3 GPa, at Γ, with large-core PAW datasets, a cutoff of 300 eV, a smearing of 0.15 eV, steps of 10 fs and a loose convergence of the electrons. It then relaxed the atoms and the volume at 0 K, with its usual datasets. One cell's values scatter about the glass's. The load was chosen to bring six trial glasses near their measured densities when a learned potential cooled them. So fast a quench leaves more disorder than a real glass has, and the composition may really crystallise or unmix. The DFT code calculated the cells in r²SCAN+rVV10 at Γ, without spin. A cell counts as relaxed if no force is over 0.15 eV/Å. A learned potential proposes how the ions follow a strain or a field, and directions in which it slides are pinned. That can leave one cell's modulus a fifth too high. The moduli are Voigt's averages, an upper bound. Neighbours are counted within 0.4 Å of the sum of their covalent radii but not across four-membered rings, and their means are over the atoms. The mean bond length averages each kind of bond's median. The formation energy is from the elements' crystals, in the same build and at the same cutoff but on their own k-meshes, with no correction. The electrons' responses are plain r²SCAN's. ε∞ and the Born charges are by perturbation theory, on a shifted 2×2×2 mesh. The spectrum is the DFT code's, of independent electrons on a 2×2×2 mesh, with the empty bands raised by HSE06's shift. Tauc's line is fitted where α is 100,000 to 400,000 per cm. The index is at 1550 nm, from that spectrum alone. The index leaves out the defects' absorption, below the Tauc gap or under 0.25 eV in r²SCAN. From that cut up to the foot of the range of Tauc's fit, or to 0.2 eV above the cut if that is higher, ε₂ is capped by a curve of Tauc's form, (1 − cut/E)², which is scaled to meet the spectrum there, so that ε₂ falls to zero with no step. That shape is a choice. The cut, and the share of ε₂ that the cap keeps, are the whole glass's. A nearly gapless cell's index can be a fifth from the others'. In plain r²SCAN this cell's gap is 0.82 eV at Γ, but 0.61 eV on the spectrum's mesh, so a gap at Γ overstates its band gap.", "check_against_measurements": "None of these values has been checked against measurements.", "atoms_in_the_cell": {"As": 20, "Se": 23, "Te": 61}, "density_g_per_cm3": 5.239, "youngs_modulus_gpa": null, "mean_coordination": 2.288, "mean_bond_length_angstrom": 2.65, "formation_energy_ev_per_atom": 0.081, "static_dielectric_constant": 20.972, "refractive_index": 3.885, "tauc_gap_ev": 0.848, "bulk_modulus_gpa": null, "shear_modulus_gpa": null, "electronic_dielectric_constant": 14.001, "hse06_gap_between_levels_at_gamma_ev": 1.186, "failures": [], "structure_relaxed_by_dft": {"cubic_cell_side_angstrom": 15.208, "positions_angstrom": {"As": [[1.717, 3.411, 11.294], [8.043, 12.35, 1.101], [5.766, 5.1, 4.626], [4.667, 9.227, 0.722], [3.112, 1.322, 0.356], [13.436, 7.148, 13.451], [10.381, 4.21, 13.278], [2.74, 5.352, 1.81], [9.68, 10.018, 3.574], [7.805, 13.777, 9.209], [0.574, 12.136, 14.26], [2.829, 1.157, 11.656], [2.992, 7.234, 3.447], [4.919, 14.961, 6.009], [7.316, 5.687, 9.887], [8.73, 14.841, 5.296], [7.642, 7.634, 12.364], [14.09, 6.571, 4.965], [7.053, 2.177, 7.594], [0.778, 4.414, 3.015]], "Se": [[8.931, 1.156, 15.1], [1.97, 0.241, 13.674], [0.418, 12.548, 8.545], [6.319, 1.656, 5.368], [9.453, 7.644, 3.319], [10.342, 11.774, 0.499], [14.06, 4.988, 14.494], [1.493, 1.646, 4.956], [12.992, 8.686, 4.726], [7.47, 14.81, 11.396], [5.838, 14.849, 2.453], [8.97, 2.3, 12.997], [7.47, 10.773, 2.792], [14.67, 2.616, 11.587], [14.639, 7.115, 11.349], [14.442, 6.242, 2.609], [3.126, 1.905, 7.989], [4.194, 8.079, 13.854], [8.811, 3.69, 6.718], [1.098, 11.826, 3.78], [12.558, 10.17, 13.516], [2.567, 9.089, 1.93], [2.658, 14.753, 1.839]], "Te": [[14.968, 1.371, 9.256], [15.199, 4.867, 7.971], [9.974, 9.196, 0.296], [14.454, 10.829, 0.843], [2.539, 7.268, 7.638], [8.068, 4.26, 3.558], [0.145, 0.451, 3.098], [5.253, 4.337, 8.909], [0.304, 7.961, 14.978], [10.074, 12.308, 9.297], [10.243, 7.198, 11.983], [11.903, 13.516, 7.599], [14.692, 9.715, 6.301], [8.791, 7.248, 5.872], [10.979, 13.761, 12.821], [12.422, 0.903, 3.897], [1.994, 4.464, 13.681], [14.733, 13.359, 5.271], [3.628, 6.262, 10.043], [9.474, 4.413, 9.091], [11.905, 4.943, 5.375], [5.205, 2.015, 12.381], [4.466, 10.145, 5.699], [7.524, 9.456, 14.302], [13.164, 9.642, 8.66], [9.011, 5.776, 14.966], [5.072, 11.162, 8.174], [6.834, 13.127, 5.809], [3.532, 12.297, 4.24], [14.578, 11.08, 12.106], [4.693, 4.689, 13.165], [13.022, 5.567, 10.168], [0.171, 2.609, 1.19], [11.251, 15.075, 0.043], [11.723, 7.383, 8.319], [8.401, 14.676, 2.436], [4.783, 0.081, 8.612], [9.301, 10.011, 6.157], [1.951, 9.183, 13.06], [11.45, 0.68, 11.173], [4.222, 11.841, 0.255], [10.548, 12.927, 5.127], [2.308, 4.94, 6.216], [12.313, 3.009, 14.58], [13.277, 3.031, 7.221], [7.038, 7.823, 8.391], [1.267, 14.978, 6.819], [7.676, 12.682, 12.797], [7.331, 9.548, 10.614], [10.867, 9.87, 11.562], [11.905, 3.423, 3.008], [4.963, 11.908, 12.857], [14.13, 13.685, 0.467], [3.228, 9.999, 9.918], [4.246, 3.577, 3.004], [9.094, 0.525, 8.065], [13.588, 14.32, 10.178], [7.058, 4.278, 0.978], [1.961, 12.382, 10.535], [5.608, 7.348, 3.31], [5.625, 0.563, 15.085]]}}, "notes_on_the_results": {"why_null": "Values of youngs_modulus_gpa, bulk_modulus_gpa and shear_modulus_gpa that aren't known to be sound are left out."}, "run_times": ["melt and quench on a learned NEP in LAMMPS, and an anneal on PET-MAD-S 1.6, of which only 4 hot melts are used here, 6 runs (96 to 104 atoms): 662 to 1,360 s each on 4 vCPUs (AMD EPYC, Intel Xeon).", "r²SCAN+rVV10 dynamics in the DFT code, for one of a quench's four stages, 16 runs (96 to 104 atoms): 182 to 322 s each on one H100.", "r²SCAN+rVV10 relaxation, 4 runs (96 to 104 atoms): 161 to 450 s each on 8 vCPUs (AMD EPYC).", "r²SCAN optical spectrum and HSE06 levels in the DFT code, 4 runs (96 to 104 atoms): 148 to 240 s each on 16 vCPUs (AMD EPYC, Intel Xeon).", "r²SCAN+rVV10 elastic constants in the DFT code, with the ions' moves proposed by the learned potential PET-MAD-S 1.6, 4 runs (96 to 104 atoms): 292 to 433 s each on 16 vCPUs (AMD EPYC, Intel Xeon).", "r²SCAN response to a field in the DFT code, 4 runs (96 to 104 atoms): 22 to 42 s each on one H100.", "r²SCAN+rVV10 force constants in the DFT code, along moves proposed by the learned potential PET-MAD-S 1.6, 4 runs (96 to 104 atoms): 167 to 233 s each on 16 vCPUs (AMD EPYC, Intel Xeon)."]}